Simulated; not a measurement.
{"film": "amorphous Ga₂O₃", "defect": "one or two trapped holes", "series": "Trapped holes in amorphous Ga₂O₃, from site to site", "method": "Plane-wave PAW DFT in our DFT code, at the one k-point (¼, ¼, ¼) and at the film's own fixed lattice. r²SCAN found the structures, with the middle of a smooth cutoff at 330 eV in the searches and then at 540 eV. HSE06, DD-PBE0 and HISS are single points at those structures, at 510 eV. DD-PBE0 has 1/ε∞ = 0.307 of exact exchange, by the film's calculated ε∞, and HISS is a double range-separated hybrid. An even number of electrons was relaxed without spin, and then tested for a lower magnetic state in r²SCAN, but not in the hybrids. \"HSE06, relaxed\" is no single point, but has each structure converged again in HSE06. At each charge DFT relaxed starting structures about the site. Where a first round of those gave a form of the wanted sort, with an even number of electrons, a learned potential proposed more. The lowest form of that sort was taken, which needn't be the lowest in the cell. Where hops were searched, it then settled, step by step, into any lower minimum that it reaches with its charge kept, either over less than 0.2 eV or, if that minimum is no hop away, by a way no higher than its lowest hop. The film wasn't annealed about it. No atom comes or goes, and charge 0 is the perfect film. At +2 two O are bonded, as a peroxide. The first starts lay within about 3.5 Å of the chosen O, and were followed wherever they relaxed to. At +1 one hole is trapped, within 4.2 Å of the chosen O, and may lie on other atoms. A single hole counts as trapped if two atoms have at least 0.45 of its spin in r²SCAN, by Hirshfeld's moments. r²SCAN tends to spread a hole, and to distort the film too little about it. It may find none where a hybrid would, and the hybrids' single points may bind one too weakly. That, or a missed form, would make the correlation energy U too low. So a hole was also relaxed in HSE06 directly, with the metals pushed back from one O near the defect, and the spin set there. It began from r²SCAN's lowest minimum, or from the form with no hole, and r²SCAN's starts may include its result. In \"HSE06, relaxed\", levels and comparisons between sites take the lower of the two forms, unless that hole went over 4.2 Å away. Where it's over 0.1 eV the lower, those comparisons leave out the other methods' values that involve this charge, as a film's means always do. They leave out those values in every method where HSE06's hole didn't stay at the defect, and r²SCAN's lies over 0.2 eV above one that spread or went elsewhere. A formation energy has the Fermi level at the same method's conduction edge and has Kumagai and Oba's correction for a charge's images. A level (q/q′) is the Fermi level at which those charges' lowest forms tie. Unless they say otherwise, levels are counted from the same method's conduction edge in the perfect cell, with its atoms at rest, so a positive one is in the band. The valence edge is that cell's highest filled level, and a level under it means that the holes would rather be in the band. Two charges' forms may lie at different places, and what is calculated from both then includes the energy of that move. The edges are from a 2×2×2 mesh through Γ. Electrons that spread over more than a quarter of the atoms are the band's, and give no value. Atoms' charges and spins, lengths and harmonic wavenumbers are r²SCAN's, the last with all but the defect's own atoms held. A free energy adds the ideal gases, those atoms' modes and an O₂'s spin states, less the chosen O's three modes for each O of the film that those atoms include or replace, and no other change in the film's vibrations or edges. To see whether the glass itself had relaxed, each of r²SCAN's forms was undone and relaxed, which can miss a gain. A form one hop away wasn't, and may include one. It's the end of a hop that was recorded, and others may end lower. In, Ga and Zn count as bonded to O, F or N within 2.65, 2.35 and 2.5 Å, and to Cl within 0.35 more. Two anions are bonded within 2.1 Å, or 2.3 with Cl. A metal's count of O leaves out an added O₂. Its bond to O is broken or made if it passes that length by 0.15 Å on both sides. Coordinates are in Å from the middle of the defect's anions, or from the O that has most of a lone hole, as are a form's distances to the chosen site and to other forms. The film's change leaves out any atom that is added or taken out, with its bonds.", "film's_making": "The film is modelled by 8 cubic, periodic and stoichiometric cells of 180 atoms, with no surface and no hydrogen of their own. A learned potential cooled each from a melt, at 10 K/ps from 1,900 to 700 K, at no pressure. r²SCAN relaxed the cells to zero pressure, though a cube keeps a shear stress of about 1 GPa, and aged them: it put a vacancy (neutral, and +2) or a proton at each O, or a hydride beside each metal atom, relaxed, undid that and relaxed again, and kept any form that was over 0.04 eV lower with no O–O or metal–metal bond. A wider search can still find lower ones. A sputtered or ALD film isn't made so, and its structure may differ.", "known_errors": "At 30 sites of ten such defects in three compositions, r²SCAN's search was repeated with up to twice the starts and other random shakes. Of their 55 forms, 51 kept their energy within 0.05 eV. The other four differed by 0.3 to 0.5 eV (20 to 35% of r²SCAN's mean gap), two each way, so a search can miss a lower form. In cells four times as large, relaxed again in r²SCAN at the lower cutoff and with no new search, 55 formation energies moved by 0.13 eV, and 39 levels by 0.12 (root mean squares; both about 9% of that gap). Those of charged added O, of two holes and of two trapped electrons moved by up to 0.5. One lone hole spread further there. At the same structures, 16 r²SCAN levels differed in VASP by 0.04 eV, and 47 formation energies by 0.08 (root mean squares; 3 and 6% of that gap). From each method's conduction edge, 27 two-electron levels of added O, and of N, F or Cl in an O's place, lay on average 0.60 eV higher in r²SCAN than in the RPA with G₀W₀'s edge, and 0.42 higher in HSE06 (20 and 14% of G₀W₀'s gap). DD-PBE0's and HISS's differed from the RPA's by 2 and 4% of it (root mean squares).", "lab_check": "No energy or level of this defect in an amorphous film was compared with a measurement, so those and their trends with composition are unchecked. We found no sound measured energy of a peroxide of In, Ga or Zn. In crystals, the enthalpies of making Li₂O₂, SrO₂ and BaO₂ from their metals' oxides and O₂ were compared with measured ones, at 298 K and with r²SCAN's harmonic modes. HSE06's were too high by 0.29 eV for each added O (a root mean square; 49% of their size), which misses our bar of 0.2 eV, DD-PBE0's by 49%, HISS's by 41% and r²SCAN's by 27%. HSE06's changes between metals were off by 17% of the measured changes, within our bar of 50%. In crystalline β-Ga₂O₃ a spin resonance is put down to a hole that traps itself on one O, though that is disputed. r²SCAN's search found none there, which is a miss. HSE06's direct relaxation was added after that, and so doesn't count, but traps one, with its level 0.14 eV (3% of the gap) over the valence edge. HSE06's gap of amorphous InGaZnO₄ is 21% under measured ones, and DD-PBE0's and HISS's are 8 to 9% over.", "cell": {"atoms": "Ga72 O108", "side_Å": 12.96, "film's_density_g/cm³": 5.26}, "site": "cell 8, site 125, an O that was chosen for having the largest share of its cell's highest filled level in r²SCAN", "that_O_in_the_perfect_film": {"its_metals_(and_how_many_O_each_has)": "Ga at 1.80 Å (4 O), Ga at 1.87 Å (4 O), Ga at 2.13 Å (6 O)", "Bader_charge_e": -1.32, "electron's_potential_energy_over_the_mean_at_O_eV": 0.71, "atoms_within_3.5_Å_of_it_xyz": "O 0.00 0.00 0.00; Ga 0.29 -0.74 1.62; Ga 1.23 0.71 -1.22; Ga -1.23 -0.62 -1.63; O 0.52 -0.43 -2.52; O -0.41 -2.43 -1.23; O -2.72 -0.42 -0.37; O 0.47 0.80 2.71; O 0.56 2.32 -1.70; O -1.17 -1.88 1.96; O 2.88 0.84 -0.38; O -2.02 1.06 -2.26; O 1.97 -1.21 2.37; Ga 1.12 -2.23 -2.30; Ga -2.83 -1.63 0.96"}, "cell's_gap_eV": {"r²SCAN": 2.52, "HSE06": 3.67, "DD-PBE0": 4.97, "HISS": 4.71, "HSE06, relaxed": 3.71}, "calculated_static_permittivity_in_the_correction": 11.1, "charges": [{"charge": "+2", "starting_structures": "46, of which 1 shared their charge with a band, or had no bond to hold it", "it_is": "a peroxide ion", "bonds": ["O–O at 1.485 Å"], "its_anions": [{"atom": "O", "its_metals_(and_how_many_O_each_has)": "Ga at 1.88 Å (4 O), Ga at 2.02 Å (5 O)", "Bader_charge_e": -0.75}, {"atom": "O", "its_metals_(and_how_many_O_each_has)": "Ga at 1.89 Å (4 O)", "Bader_charge_e": -0.62}], "from_the_chosen_site_Å": 1.94, "film's_change": {"furthest_move": "O by 1.23 Å", "move_over_0.5_Å": "2 O and 2 Ga", "bonds_broken": "4 Ga–O", "bonds_made": "2 Ga–O"}, "atoms_within_3.5_Å_xyz": "O 0.23 0.28 0.65; O -0.23 -0.28 -0.65; Ga 0.17 -2.12 -0.58; Ga -1.09 1.43 1.33; Ga 2.03 -0.31 1.36; O 1.65 -2.01 0.55; O -1.44 -2.72 0.23; O 2.47 0.23 -2.23; O -1.11 3.10 0.60; O -2.90 1.00 1.34; O 3.34 0.38 0.24; O 1.85 1.22 2.55", "its_own_atoms'_wavenumbers_cm⁻¹": [877, 623, 506, 279, 192, 168], "formation_energy_eV": {"r²SCAN": 4.87, "HSE06": 5.34, "DD-PBE0": 6.48, "HISS": 6.34, "HSE06, relaxed": 5.36}, "of_which_the_images'_correction_in_r²SCAN_eV": 0.49}, {"charge": "+1", "starting_structures": "12", "atoms_with_at_least_0.1_of_the_hole's_spin": [{"atom": "O", "its_metals_(and_how_many_O_each_has)": "Ga at 1.87 Å (4 O), Ga at 1.90 Å (4 O), Ga at 2.30 Å (6 O)", "Bader_charge_e": -1.03, "spin": 0.46}, {"atom": "O", "its_metals_(and_how_many_O_each_has)": "Ga at 1.86 Å (4 O), Ga at 1.99 Å (6 O), Ga at 1.99 Å (5 O)", "Bader_charge_e": -1.06, "spin": 0.4, "from_the_first_Å": 2.4}], "from_the_chosen_site_Å": 0.08, "film's_change": {"furthest_move": "O by 0.60 Å", "move_over_0.5_Å": "1 O and 1 Ga", "bonds_broken": "1 Ga–O", "bonds_made": "2 Ga–O"}, "atoms_within_3.5_Å_xyz": "O 0.00 0.00 0.00; Ga 0.20 -0.87 1.64; Ga 1.23 0.80 -1.20; Ga -1.45 -0.72 -1.64; O 0.38 -0.40 -2.34; O -0.47 -2.40 -1.15; O 0.39 0.74 2.62; O -2.79 -0.43 -0.32; O 0.52 2.35 -1.75; O 2.85 0.87 -0.36; O -1.30 -1.95 1.90; O -2.11 1.00 -2.29; O 1.89 -1.28 2.35; Ga 1.02 -2.28 -2.29", "formation_energy_eV": {"r²SCAN": 2.6, "HSE06": 3.19, "DD-PBE0": 3.85, "HISS": 4.0, "HSE06, relaxed": 3.2}, "of_which_the_images'_correction_in_r²SCAN_eV": 0.16, "the_hole_as_it_relaxed_in_HSE06_directly,_with_that_method's_lengths_and_spins": {"atoms_with_at_least_0.1_of_the_hole's_spin": [{"atom": "O", "its_metals_(and_how_many_O_each_has)": "Ga at 1.87 Å (4 O), Ga at 1.98 Å (4 O)", "spin": 0.8}], "from_the_chosen_site_Å": 0.31, "from_the_other_charges'_forms_Å": {"+2": 1.8}, "film's_change": {"furthest_move": "O by 0.57 Å", "move_over_0.5_Å": "1 O and 1 Ga", "bonds_broken": "1 Ga–O", "bonds_made": "1 Ga–O"}, "formation_energy_eV": {"HSE06, relaxed": 3.12}}}], "between_the_charges'_forms_in_r²SCAN_Å": {"+2 and +1": 1.9}, "levels_from_the_conduction_edge_eV": {"(+2/0)": {"r²SCAN": -2.44, "HSE06": -2.67, "DD-PBE0": -3.24, "HISS": -3.17, "HSE06, relaxed": -2.68}, "(+2/+1)": {"r²SCAN": -2.27, "HSE06": -2.15, "DD-PBE0": -2.63, "HISS": -2.34, "HSE06, relaxed": -2.25}, "(+1/0)": {"r²SCAN": -2.6, "HSE06": -3.19, "DD-PBE0": -3.85, "HISS": -4.0, "HSE06, relaxed": -3.12}}, "those_levels_over_the_valence_edge_eV": {"(+2/0)": {"r²SCAN": 0.08, "HSE06": 1.0, "DD-PBE0": 1.73, "HISS": 1.54, "HSE06, relaxed": 1.02}, "(+2/+1)": {"r²SCAN": 0.24, "HSE06": 1.52, "DD-PBE0": 2.34, "HISS": 2.37, "HSE06, relaxed": 1.46}, "(+1/0)": {"r²SCAN": -0.08, "HSE06": 0.49, "DD-PBE0": 1.12, "HISS": 0.71, "HSE06, relaxed": 0.59}}, "correlation_energy_U,_the_second_electron's_level_less_the_first's_eV": {"r²SCAN": -0.32, "HSE06": -1.03, "DD-PBE0": -1.22, "HISS": -1.65, "HSE06, relaxed": -0.87}, "notes": ["In r²SCAN the level (+1/0) is under the valence edge, so that charge's holes would rather be in the band."], "note_on_the_runs": "A run of rough relaxations has up to four, with the time of all and the steps of the longest.", "run_times": ["rough r²SCAN relaxations of a search, in our DFT code, 32 runs (180 atoms): 66 to 1,930 s each on 4 vCPUs (AMD EPYC, Intel Xeon).", "relaxations with a learned potential, and not DFT (180 atoms): 7 s on one shared H100.", "r²SCAN relaxation and single point, in our DFT code, 4 runs (180 atoms): 269 to 1,016 s each on 8 vCPUs (AMD EPYC, Intel Xeon).", "single points in HSE06, DD-PBE0, HISS, with the search for lower states, in our DFT code, 2 runs (180 atoms): 44 to 120 s each on one H100.", "HSE06 relaxation and single point, in our DFT code, 3 runs (180 atoms): 23 to 56 s each on one H100.", "r²SCAN force constants by finite differences, in our DFT code, 2 runs (180 atoms): 343 to 777 s each on 8 vCPUs (Intel Xeon).", "rough r²SCAN relaxations of a search, in our DFT code (180 atoms): 46 s on 8 vCPUs (AMD EPYC).", "single points in HSE06, DD-PBE0, HISS, with the search for lower states, in our DFT code (180 atoms): 50 s on one H200.", "HSE06 relaxation and single point, in our DFT code (180 atoms): 30 s on one H200.", "single points in r²SCAN, HSE06, DD-PBE0, HISS, with the search for lower states, in our DFT code (180 atoms): 123 s on one H200.", "single points in HSE06, with the search for lower states, in our DFT code (180 atoms): 40 s on one H200."]}